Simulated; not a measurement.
{"formula": "TlCa2AcSe4", "space_group": "P2/m", "property": "spin–orbit splittings at the band edges", "method": {"name": "r²SCAN with spin–orbit coupling", "program": "dft", "known_error": "In our tests on 11 semiconductors with no atom heavier than tellurium, r²SCAN's split-off energies were typically 5% under the measured ones (in Carrier and Wei, arXiv:cond-mat/0403409), while its gaps are usually too narrow, and its spin splittings have had only one test against measurement (Sakano et al., arXiv:1205.3005)."}, "notes": ["The bands, and so the gap, were made self-consistent with spin–orbit coupling, with no atom moved.", "The crystal has an inversion, which with time reversal keeps every level twofold, so no band's spins are split.", "Coordinates of k are in the reciprocal axes of the conventional cell.", "The remaining notes are on the crystal's structure and ground state.", "Without spin–orbit coupling, a narrow gap in r²SCAN+rVV10 of a compound of Sb, Te, Hg or Tl can be too wide as well as too narrow."], "values": {"r²SCAN_gap_without_the_coupling_eV": 0.95, "r²SCAN_gap_with_the_coupling_eV": 0.94, "valence_top_at": "zone-boundary point k = (0.5, 0, 0)", "conduction_bottom_at": "Γ", "valence_spin_splitting_meV": 0, "valence_spin_splitting_coefficient_α_eV_Å": 0, "conduction_spin_splitting_meV": 0, "conduction_spin_splitting_coefficient_α_eV_Å": 0}, "structure": {"cell": {"a": 7.484, "b": 4.36, "c": 7.571, "beta": 108.57}, "sites": [["Tl", "1a", 0, 0, 0], ["Ca", "1f", 0, 0.5, 0.5], ["Ca", "1g", 0.5, 0, 0.5], ["Ac", "1e", 0.5, 0.5, 0], ["Se", "2m", 0.253, 0, 0.7338], ["Se", "2n", 0.2692, 0.5, 0.2754]], "relaxed_in": "r²SCAN+rVV10", "starting_structure": "a calculated one from the Alexandria database"}, "ground_state": {"method": "r²SCAN+rVV10", "program": "dft", "energy_above_hull_meV_per_atom": 73, "magnetic_order": "none"}, "notes_on_the_results": {"notes": ["Without the coupling, neither edge is a threefold level that lies clear of the other bands, so no split-off energy is given."]}, "run_times": {"this_property": ["r²SCAN single point, 2 runs (8 atoms): 18 s (48 k-points) and 45 s (168 k-points) on 4 vCPUs (Intel Xeon).", "r²SCAN single point with band energies (8 atoms, 96 k-points, bands at 144 k-points): 27 s on 16 vCPUs (Intel Xeon).", "r²SCAN single point with band energies, 2 runs (8 atoms, 96 k-points): 36 s (bands at 20 k-points) and 40 s (bands at 72 k-points) on 4 vCPUs (Intel Xeon).", "r²SCAN+SOC single point with band energies (8 atoms, 60 k-points, with a search for the band edges over many further k-points): 5.2 min on 16 vCPUs (Intel Xeon).", "Together these used 1.7 vCPU-hours."]}}